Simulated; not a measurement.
{"formula": "TaCoNi2", "space_group": "Pmmn", "property": "magnetic ground state among collinear orders", "method": {"name": "r²SCAN", "program": "dft", "known_error": "On metals of V to Ni other than oxides and halides in our tests, it told rightly whether a magnet has a net moment or is an antiferromagnet in 82 of 96, made strong magnets' net moments 14% too large on average, and gave moments to 13 of 22 that have no magnetic order. Its competing phases and elements may have used any of our builds. Put on one zero, their energies agreed within 0.13 meV per atom in nine of ten, but about one magnetic run in fifty ended in another state."}, "notes": ["The moments are spins alone, and a site's is that within a sphere whose radius is about 0.4 of its atom's shortest bond.", "The values with spin–orbit coupling rest on a further run, with no atom moved and the spins started along c. All the others leave it out.", "r²SCAN puts the magnetic metals Cr, Fe and Co too low in energy beside many of their compounds, so one that has been made can seem unstable, most of all where that element is among its competing phases.", "Plain r²SCAN's moments in the antiferromagnetic metals that we tested were about right where the measured ones are large, but 1 to 2 μB too high where those are about 2 μB or less. Plain r²SCAN also gives moments, small or large, to many metals that have no magnetic order."], "caution": "Some of these results are doubtful; see the notes after them.", "structure": {"origin_choice": 2, "cell": {"a": 4.171, "b": 5.089, "c": 4.547}, "sites": [["Ta", "2a", 0.25, 0.25, 0.1495], ["Co", "2b", 0.25, 0.75, 0.1881], ["Ni", "4e", 0.25, 0.003, 0.6569]], "relaxed_in": "r²SCAN", "starting_structure": "a calculated one from the Alexandria database"}, "values": {"magnetic_order": "antiferromagnetic", "kind_of_order_is_decided_in_this_method": true, "net_moment_μB_per_formula_unit": 0.0, "site_moments_μB": {"Ta": [0.03, -0.03], "Co": [1.39, -1.39], "Ni": [0.29, -0.29]}, "with_spin_orbit": {"sizes_of_spin_moments_μB": {"Co": 1.39, "Ni": 0.29}}, "without_it_on_the_same_k_points": {"sizes_of_spin_moments_μB": {"Co": 1.39, "Ni": 0.3}}, "list_of_orders": [{"order": "the ground state's order (spins opposed in all of the Co–Co pairs at 3.71 Å and none at 4.35 Å)", "energy_meV_per_magnetic_atom": -82}, {"order": "spins opposed in half of the Co–Co pairs at 3.71 Å, half at 4.35 Å and none at 4.53 Å", "energy_meV_per_magnetic_atom": -28}, {"order": "spins opposed in all of the Co–Co pairs at 3.71 Å and all at 4.35 Å", "energy_meV_per_magnetic_atom": -25}, {"order": "spins opposed in half of the Co–Co pairs at 3.71 Å, half at 4.35 Å and all at 4.53 Å", "energy_meV_per_magnetic_atom": -25}, {"order": "parallel spins", "energy_meV_per_magnetic_atom": 0}]}, "ground_state": {"method": "r²SCAN", "program": "dft", "energy_above_hull_meV_per_atom": 4}, "notes_on_the_results": {"notes": ["By their coarse meshes of k-points, the list's energies can be several meV off.", "Spins are opposed in all of the Co–Co pairs at 3.71 Å and in none at 4.17 Å. The spins form (001) layers 1.7 to 2.8 Å apart, two up and two down.", "This is the lowest state found from 11 collinear starts. The list's distances and energies, per Co, are from rougher runs with fewer k-points, on the structure relaxed from parallel spins. With the two compared states relaxed and with the full k-points, this state lies 84 meV per Co below parallel spins. The list leaves out further states, from +18.2 up."]}}